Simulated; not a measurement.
{"formula": "Mg2MnO4", "space_group": "Cmmm", "property": "electric field gradients and quadrupole couplings", "method": {"name": "r²SCAN+U (U = 1.7 eV on Mn)", "program": "dft", "known_error": "In our tests on 74 crystals, none a known magnet or with a U, 83 quadrupole couplings lay typically 10% from the measured ones, but small ones can be far off, and in four salts with nearly degenerate d orbitals Fe's Mössbauer splittings were mostly 1.6 to 3 times too large."}, "notes": ["The gradients are for atoms at rest. Vzz is the tensor's principal value of largest size. A coupling is the size of eQVzz/h, for the isotope's tabulated quadrupole moment Q (Stone, IAEA, INDC(NDS)-0833, 2021). A site's number counts its element's sites in the structure's order.", "The gradients are those of the magnetic state, whose order, uneven filling of the orbitals or slight distortion can give a site a gradient or an asymmetry that the structure's symmetry forbids. Where it makes a site's atoms differ, the largest is given. An NQR line leaves out the hyperfine field of that order, which would split it.", "The remaining notes are on the crystal's structure and ground state.", "In our tests on oxides, the gap in r²SCAN with a U missed measured ones by 0.5 eV on average, and was about as often too wide as too narrow.", "r²SCAN+U can choose the wrong magnetic order, or give one to a crystal that really has none."], "caution": "Some of these results are doubtful; see the notes after them.", "values": {"sites": {"Mg": {"Vzz_1e21_V_per_m2": -0.76, "asymmetry": 0.92, "isotope": "25Mg", "quadrupole_coupling_size_MHz": 3.63, "highest_NQR_line_MHz": 0.974}, "Mn": {"Vzz_1e21_V_per_m2": 2.54, "asymmetry": 1.0, "isotope": "55Mn", "quadrupole_coupling_size_MHz": 20.2, "highest_NQR_line_MHz": 5.36}, "O1": {"Vzz_1e21_V_per_m2": -5.84, "asymmetry": 0.69, "isotope": "17O", "quadrupole_coupling_size_MHz": 3.62, "highest_NQR_line_MHz": 1.01}, "O2": {"Vzz_1e21_V_per_m2": 5.05, "asymmetry": 0.31, "isotope": "17O", "quadrupole_coupling_size_MHz": 3.13, "highest_NQR_line_MHz": 0.921}}}, "structure": {"cell": {"a": 5.943, "b": 8.339, "c": 2.906}, "sites": [["Mg", "4e", 0.25, 0.25, 0], ["Mn", "2c", 0.5, 0, 0.5], ["O", "4g", 0.289, 0, 0], ["O", "4j", 0, 0.2723, 0.5]], "relaxed_in": "r²SCAN+U (U = 1.7 eV on Mn)", "starting_structure": "a calculated one from the Alexandria database"}, "ground_state": {"method": "r²SCAN+U", "program": "dft", "energy_above_hull_meV_per_atom": 9, "magnetic_order": "antiferromagnetic"}, "notes_on_the_results": {"notes": ["By Löwdin's projections, Mn's d orbitals hold 5.01 electrons, and dxy + dx²−y² − (dxz + dyz)/2 − dz² is 0.00, with z along the axis of Vzz. These counts move charge from anions to cations, so they compare only between sites with like neighbours, and to about 0.03 electron. A positive imbalance makes Vzz more positive, but uneven p orbitals, which aren't counted, often outweigh it.", "Where the asymmetry is near 1, Vzz's sign and axis say little.", "The remaining notes are on the crystal's structure and ground state.", "The crystal lies 9 meV per atom above another structure of this formula, one built by analogy with a form of Mg₂TiO₄, in space group P4_122."]}, "run_times": {"this_property": ["r²SCAN+U single point with electric field gradients (14 atoms, 270 k-points, spin-polarised): 12 s on 16 vCPUs (AMD EPYC).", "r²SCAN+U single point (14 atoms, 270 k-points, spin-polarised): 15 s on 16 vCPUs (AMD EPYC).", "Together these used 7.2 vCPU-minutes."]}}